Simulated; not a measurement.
{"formula": "Mn3O5", "space_group": "P-1", "property": "magnetic ground state among collinear orders", "method": {"name": "r²SCAN+U (U = 1.7 eV on Mn)", "program": "dft", "known_error": "On oxides and halides with a U in our tests, it told rightly whether a magnet has a net moment or is an antiferromagnet in 158 of 184, missed measured ordered moments by 0.3 μB on average, and gave an order to 10 of 11 that really have none. Its competing phases and elements may have used any of our builds. Put on one zero, their energies agreed within 0.13 meV per atom in nine of ten, but about one magnetic run in fifty ended in another state."}, "notes": ["The moments are spins alone, and a site's is that within a sphere whose radius is about 0.4 of its atom's shortest bond.", "A label such as Mn1 counts that element's sites, in the structure's order.", "The polarisation is averaged over about 0.1 eV."], "caution": "Some of these results are doubtful; see the notes after them.", "structure": {"cell": {"a": 5.017, "b": 5.43, "c": 7.297, "alpha": 108.8, "beta": 93.47, "gamma": 115.31}, "sites": [["Mn", "1a", 0, 0, 0], ["Mn", "1b", 0, 0, 0.5], ["Mn", "2i", 0.3713, 0.7635, 0.2885], ["Mn", "2i", 0.3734, 0.7326, 0.7822], ["O", "2i", 0.0199, 0.3678, 0.6571], ["O", "2i", 0.2122, 0.9975, 0.7348], ["O", "2i", 0.2684, 0.8572, 0.0686], ["O", "2i", 0.3406, 0.3928, 0.1555], ["O", "2i", 0.4059, 0.1644, 0.4551]], "relaxed_in": "r²SCAN+U (U = 1.7 eV on Mn)", "starting_structure": "a guess, made by putting other elements into another crystal's structure, and relaxing or resizing it with learned potentials"}, "values": {"magnetic_order": "ferromagnetic", "kind_of_order_is_decided_in_this_method": false, "net_moment_μB_per_formula_unit": 11.0, "magnetisation_T": 1.55, "site_moments_μB": {"Mn1": 3.47, "Mn2": 3.01, "Mn4": 3.41, "Mn3": 2.97, "O2": -0.08, "O5": -0.06, "O3": -0.04, "O4": -0.04, "O1": -0.04}, "spin_polarisation_at_fermi_level_percent": 100, "whole_band_gap_of_the_insulating_spin_eV": 3.73, "list_of_orders": [{"order": "parallel spins", "energy_meV_per_magnetic_atom": 0}, {"order": "spins opposed in none of the Mn–Mn pairs at 2.69 Å, none at 2.92 Å, none at 2.99 Å, all at 3.39 Å, all at 3.46 Å, none at 3.72 Å and none at 3.77 Å", "energy_meV_per_magnetic_atom": 32}, {"order": "spins opposed in half of the Mn–Mn pairs at 2.69 Å, 1/4 at 2.92 Å, 1/4 at 2.99 Å, 1/4 at 3.39 Å, half at 3.46 Å, 1/4 at 3.72 Å and 1/4 at 3.77 Å", "energy_meV_per_magnetic_atom": 44}, {"order": "spins opposed in all of the Mn–Mn pairs at 2.69 Å, all at 2.92 Å, all at 2.99 Å, all at 3.39 Å, none at 3.46 Å, none at 3.72 Å and none at 3.77 Å", "energy_meV_per_magnetic_atom": 53}]}, "ground_state": {"method": "r²SCAN+U", "program": "dft", "energy_above_hull_meV_per_atom": 38}, "notes_on_the_results": {"notes": ["By their coarse meshes of k-points, the list's energies can be several meV off.", "The crystal's relaxation began in space group C2/c with 16 atoms in the primitive cell, and didn't keep that symmetry.", "The magnetic order is undecided, since the lowest states are too close to rank with confidence. One of them has opposed spins and no net moment, and the values are for another.", "This is the lowest state found from 20 collinear starts. The list's distances and energies, per Mn, are from rougher runs with fewer k-points, on one structure from earlier in the search, far from the final one. With the full k-points, the best other state (spins opposed in all of the pairs at 2.69 Å, all at 2.92 Å, all at 2.99 Å, all at 3.39 Å, none at 3.46 Å, none at 3.72 Å and none at 3.77 Å) lies 0.6 meV per Mn higher. The list leaves out further states, from +80 up.", "Parallel spins gain 17.0 meV per Mn by a distortion that changes the crystal's symmetry, to which an opposed order led, and the comparison allows for that.", "The electrons with a U may settle in several states, and this is the lowest that a search found in this cell.", "It is a half-metal, with its gap in the minority spin.", "The crystal comes out as a metal with its U, which suits insulators: a U favours moments, and an order of charges or orbitals that would open a gap can be missed."]}}